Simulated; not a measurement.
{"series": "Fe between the atoms in different crystals, at a charge of +2, as a scatterer of heat", "what_changes": "the host, in order of its own conductivity", "about": "These values are gathered from the members' own records, and the series may have further members that aren't given here. A pair of members is compared in the methods that have both. The methods disagree on it if two put it in opposite orders, each by more than any stated margin, and it's otherwise too close to tell if one is within that margin. Signs are counted likewise. A percentage is null where the mean size is within the margin. Agreement between methods doesn't show that they're right.", "quantities": [{"quantity": "the thermal resistivity that 1e20 defects per cm³ add at 300 K, in m K/kW", "methods_and_checks": ["Each value is from VASP's force constants in that method, our T-matrix for one defect, and phono3py's Boltzmann equation, with our own sum over the three lowest branches. HSE06 and PBEsol take part of their force constants from r²SCAN, so the three aren't independent. Scattering by free carriers is left out, and for dopants that give them the measured added resistivity is typically four times r²SCAN's. For other impurities r²SCAN's is typically off by a factor of 1.6, either way. Both missed our pass mark of 1.5. Defects nearly always lower the conductivity, so the tally of signs says little here."], "members": [{"member": "In2O3", "note": "It's rough in every method, for a reason that its own record gives. ", "r²SCAN": 57.6, "HSE06": 57.7, "PBEsol": 51.7}, {"member": "monoclinic HfO2", "r²SCAN": 14.1, "PBEsol": 15.5}, {"member": "α-Ga2O3", "r²SCAN": 19.2, "HSE06": 19.4, "PBEsol": 21.4}, {"member": "Al2O3", "r²SCAN": 6.85, "HSE06": 6.91, "PBEsol": 7.33}, {"member": "ZnO", "r²SCAN": 18.9, "HSE06": 18.3, "PBEsol": 17.6}, {"member": "SnO2", "r²SCAN": 11.1, "HSE06": 10.7, "PBEsol": 13.8}, {"member": "MgO", "note": "It's rough in r²SCAN, for a reason that its own record gives.", "r²SCAN": 16.6, "HSE06": 16.8, "PBEsol": 16.6}, {"member": "InN", "r²SCAN": 11.8, "HSE06": 11.4, "PBEsol": 11.8}, {"member": "β-Si3N4", "note": "It's rough in r²SCAN, for a reason that its own record gives. Our conductivity of pure β-Si3N4 is 1.5 to 2 times the measured one.", "r²SCAN": 2.58}, {"member": "GaN", "note": "It's rough in HSE06, for a reason that its own record gives.", "r²SCAN": 7.21, "HSE06": 7.31, "PBEsol": 6.97}, {"member": "AlN", "r²SCAN": 3.07, "HSE06": 3.11, "PBEsol": 3.42}, {"member": "4H-SiC", "r²SCAN": 2.47, "HSE06": 2.36, "PBEsol": 2.61}, {"member": "3C-SiC", "r²SCAN": 2.22, "HSE06": 2.13, "PBEsol": 2.36}, {"member": "cubic BN", "note": "It's rough in every method, for a reason that its own record gives.", "r²SCAN": 4.22, "HSE06": 4.04, "PBEsol": 5.08}, {"member": "diamond", "r²SCAN": 2.76, "HSE06": 2.9, "PBEsol": 2.7}], "agreement": {"all methods": {"on_each_member's_sign": {"agree": 14, "disagree": 0}, "on_each_pair's_order": {"agree": 89, "disagree": 2}}, "PBEsol against r²SCAN": {"on_each_member's_sign": {"agree": 14, "disagree": 0}, "on_each_pair's_order": {"agree": 89, "disagree": 2}, "mean_difference": 0.055, "mean_absolute_difference_as_percent_of_the_mean_size": 8.9, "mean_absolute_difference_in_changes_between_members_as_percent_of_their_mean_size": 14.4}, "HSE06 against r²SCAN": {"on_each_member's_sign": {"agree": 13, "disagree": 0}, "on_each_pair's_order": {"agree": 78, "disagree": 0}, "mean_difference": -0.0723, "mean_absolute_difference_as_percent_of_the_mean_size": 1.6, "mean_absolute_difference_in_changes_between_members_as_percent_of_their_mean_size": 2.1}}}, {"quantity": "the fall in the conductivity, as a mean over directions, at 300 K with 1e20 defects per cm³, in per cent", "methods_and_checks": ["Each value is from VASP's force constants in that method, our T-matrix for one defect, and phono3py's Boltzmann equation, with our own sum over the three lowest branches. HSE06 and PBEsol take part of their force constants from r²SCAN, so the three aren't independent. Scattering by free carriers is left out, and for dopants that give them the measured added resistivity is typically four times r²SCAN's. For other impurities r²SCAN's is typically off by a factor of 1.6, either way. Both missed our pass mark of 1.5. Defects nearly always lower the conductivity, so the tally of signs says little here."], "members": [{"member": "In2O3", "note": "It's rough in every method, for a reason that its own record gives. ", "r²SCAN": 42.6, "HSE06": 41.5, "PBEsol": 38.7}, {"member": "monoclinic HfO2", "r²SCAN": 15.5, "PBEsol": 17.0}, {"member": "α-Ga2O3", "r²SCAN": 23.7, "HSE06": 22.0, "PBEsol": 24.4}, {"member": "Al2O3", "r²SCAN": 21.0, "HSE06": 20.2, "PBEsol": 20.8}, {"member": "ZnO", "r²SCAN": 46.3, "HSE06": 48.6, "PBEsol": 43.6}, {"member": "SnO2", "r²SCAN": 34.5, "HSE06": 34.0, "PBEsol": 34.8}, {"member": "MgO", "note": "It's rough in r²SCAN, for a reason that its own record gives.", "r²SCAN": 45.5, "HSE06": 46.3, "PBEsol": 45.6}, {"member": "InN", "r²SCAN": 57.3, "HSE06": 59.3, "PBEsol": 56.1}, {"member": "β-Si3N4", "note": "It's rough in r²SCAN, for a reason that its own record gives. Our conductivity of pure β-Si3N4 is 1.5 to 2 times the measured one.", "r²SCAN": 35.0}, {"member": "GaN", "note": "It's rough in HSE06, for a reason that its own record gives.", "r²SCAN": 63.0, "HSE06": 63.2, "PBEsol": 60.6}, {"member": "AlN", "r²SCAN": 51.0, "HSE06": 51.0, "PBEsol": 51.3}, {"member": "4H-SiC", "r²SCAN": 50.5, "HSE06": 51.7, "PBEsol": 52.0}, {"member": "3C-SiC", "r²SCAN": 51.4, "HSE06": 52.4, "PBEsol": 52.2}, {"member": "cubic BN", "note": "It's rough in every method, for a reason that its own record gives.", "r²SCAN": 76.9, "HSE06": 78.0, "PBEsol": 81.1}, {"member": "diamond", "r²SCAN": 86.1, "HSE06": 87.9, "PBEsol": 85.7}], "agreement": {"margin": 1.0, "all methods": {"on_each_member's_sign": {"agree": 14, "disagree": 0}, "on_each_pair's_order": {"agree": 87, "disagree": 1, "too_close_to_tell": 3}}, "PBEsol against r²SCAN": {"on_each_member's_sign": {"agree": 14, "disagree": 0}, "on_each_pair's_order": {"agree": 87, "disagree": 0, "too_close_to_tell": 4}, "mean_difference": -0.1, "mean_absolute_difference_as_percent_of_the_mean_size": 3.0, "mean_absolute_difference_in_changes_between_members_as_percent_of_their_mean_size": 9.8}, "HSE06 against r²SCAN": {"on_each_member's_sign": {"agree": 13, "disagree": 0}, "on_each_pair's_order": {"agree": 74, "disagree": 0, "too_close_to_tell": 4}, "mean_difference": 0.485, "mean_absolute_difference_as_percent_of_the_mean_size": 2.2, "mean_absolute_difference_in_changes_between_members_as_percent_of_their_mean_size": 7.0}}}]}